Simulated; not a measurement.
{"material": "amorphous Sn₀.₈Dy₀.₂O₁.₉ on GaN", "family": "amorphous insulators on GaN and silicon carbide", "design": {"channel": "GaN", "host": "Sn", "guest": "Dy", "share": 0.2, "nitrogen": 0}, "what": "one periodic stack of amorphous Sn₀.₈Dy₀.₂O₁.₉ and GaN(0001), with two interfaces", "formula": "Dy8Ga120Sn32H18N120O85", "method": "Quenched from the melt with the learned potential PET-MAD, and partly relaxed in r²SCAN (our DFT code) with the channel's inner planes held. The barriers use this stack's line-up, HSE06 edges for the channel, and dielectric-dependent PBE0 edges for the vibrating glass. The channel is two mirrored halves, whose backs are capped with hydrogen and face each other across a gap.", "check_against_measurements": {"summary": "Barriers for holes were compared with 18 photoemission values from three groups, mostly of simple oxides on GaN. A change of insulator within one group's values was 0.63 eV off, against 1.03 eV for predicting no change, but among the metal oxides alone it was hardly better than predicting no change. Barriers for electrons failed the same check (1.6 eV off, no better than no change), and oxynitrides, the interface's own dipole and the other properties are unchecked.", "properties": {"barrier for holes": {"bar": "missed, with an error in a change of 0.63 eV, where 0.5 was allowed and predicting no change gives 1.03", "least_change_taken_as_resolved": "0.65 eV"}}, "failed": {"barrier for electrons": "an error in a change of 1.63 eV, against a bar of 0.50 and 1.60 for predicting no change"}}, "known_limit": "Against 12 measured cases on GaN and SiC, ten of this method's conduction edges were within about 0.8 eV, as often high as low. MgO's was about 3 eV too low, and that of an oxide of Al and Ti 1.5 eV too high. So a change in the barrier for electrons between insulators was no better than predicting none. Where our DFT code holds a lanthanide's 4f shell in the core, it uses pslibrary's PAW files with an added f projector. That projector was set by agreement with VASP, so a repeat in VASP isn't wholly independent.", "caveats": ["The learned potential treated Dy as Y. DFT has Dy with its 4f shell in the core, so the edges leave out any 4f levels.", "By our own rule, a cell is partly crystallised if its cations' strongest Bragg peak is over half a perfect crystal's. Glassy ones have 0.15 to 0.4 of it, and some lie between.", "The hybrid's gaps of these glasses can miss those of real films by about 2 eV either way. Silica's is 9.9 eV against a measured 8.9 (Afanas'ev and Stesmans, 2000), and MgO's barriers on GaN are 2.3 eV for holes and 0.1 for electrons, against a measured 1.2 and 2.8 (Supardan and colleagues, 2019)."], "quench_ps": 13.8, "partly_crystallised": false, "strongest_bragg_peak_of_the_cations": 0.223, "barriers_ev": {"electrons": -1.033, "holes": 1.35}, "r2scan_gap_at_one_k_point_ev": 1.899, "largest_force_left_ev_angstrom": 0.125, "structure_from_learned_potential": {"lattice_angstrom": [[9.567, 5.524, 0.0], [-9.567, 5.524, 0.0], [0.0, 0.0, 46.817]], "sites_fractional": [["Ga", 0.0011, 0.5012, 0.5984], ["Ga", 0.1634, 0.8309, 0.602], ["Ga", 0.0023, 0.9985, 0.5992], ["Ga", 0.1691, 0.332, 0.599], ["Ga", 0.3322, 0.6645, 0.5996], ["Ga", 0.3331, 0.168, 0.5981], ["Ga", 0.4976, 0.5007, 0.5991], ["Ga", 0.669, 0.8362, 0.5973], ["Ga", 0.499, 0.9961, 0.5989], ["Ga", 0.6644, 0.3318, 0.6004], ["Ga", 0.8265, 0.6618, 0.6021], ["Ga", 0.8362, 0.1702, 0.598], ["N", 0.1667, 0.6678, 0.5859], ["N", 0.3315, 0.9974, 0.5864], ["N", 0.1664, 0.1646, 0.5849], ["N", 0.3316, 0.4996, 0.5848], ["N", 0.4999, 0.8322, 0.5852], ["N", 0.5018, 0.3352, 0.5855], ["N", 0.6668, 0.6677, 0.5858], ["N", 0.8367, 0.0024, 0.5851], ["N", 0.6653, 0.1659, 0.5861], ["N", 0.831, 0.4982, 0.5866], ["N", 0.9947, 0.827, 0.5868], ["N", 0.003, 0.3359, 0.585], ["Ga", 0.1669, 0.6673, 0.5444], ["Ga", 0.3324, 0.9988, 0.5444], ["Ga", 0.1664, 0.1664, 0.5436], ["Ga", 0.333, 0.5001, 0.5438], ["Ga", 0.4996, 0.8329, 0.5437], ["Ga", 0.5006, 0.3339, 0.544], ["Ga", 0.6673, 0.6665, 0.5441], ["Ga", 0.8343, 0.0005, 0.5437], ["Ga", 0.6664, 0.1668, 0.5441], ["Ga", 0.8328, 0.5001, 0.5445], ["Ga", 0.9991, 0.8317, 0.5449], ["Ga", 0.001, 0.334, 0.5437], ["N", 0.0, 0.5, 0.5302], ["N", 0.1667, 0.8333, 0.5302], ["N", 0.0, 0.0, 0.5302], ["N", 0.1667, 0.3333, 0.5302], ["N", 0.3333, 0.6667, 0.5302], ["N", 0.3333, 0.1667, 0.5302], ["N", 0.5, 0.5, 0.5302], ["N", 0.6667, 0.8333, 0.5302], ["N", 0.5, 0.0, 0.5302], ["N", 0.6667, 0.3333, 0.5302], ["N", 0.8333, 0.6667, 0.5302], ["N", 0.8333, 0.1667, 0.5302], ["Ga", 0.0, 0.5, 0.4884], ["Ga", 0.1667, 0.8333, 0.4884], ["Ga", 0.0, 0.0, 0.4884], ["Ga", 0.1667, 0.3333, 0.4884], ["Ga", 0.3333, 0.6667, 0.4884], ["Ga", 0.3333, 0.1667, 0.4884], ["Ga", 0.5, 0.5, 0.4884], ["Ga", 0.6667, 0.8333, 0.4884], ["Ga", 0.5, 0.0, 0.4884], ["Ga", 0.6667, 0.3333, 0.4884], ["Ga", 0.8333, 0.6667, 0.4884], ["Ga", 0.8333, 0.1667, 0.4884], ["N", 0.1667, 0.6667, 0.4747], ["N", 0.3333, 1.0, 0.4747], ["N", 0.1667, 0.1667, 0.4747], ["N", 0.3333, 0.5, 0.4747], ["N", 0.5, 0.8333, 0.4747], ["N", 0.5, 0.3333, 0.4747], ["N", 0.6667, 0.6667, 0.4747], ["N", 0.8333, 1.0, 0.4747], ["N", 0.6667, 0.1667, 0.4747], ["N", 0.8333, 0.5, 0.4747], ["N", 0.0, 0.8333, 0.4747], ["N", 1.0, 0.3333, 0.4747], ["Ga", 0.1667, 0.6667, 0.4329], ["Ga", 0.3333, 1.0, 0.4329], ["Ga", 0.1667, 0.1667, 0.4329], ["Ga", 0.3333, 0.5, 0.4329], ["Ga", 0.5, 0.8333, 0.4329], ["Ga", 0.5, 0.3333, 0.4329], ["Ga", 0.6667, 0.6667, 0.4329], ["Ga", 0.8333, 1.0, 0.4329], ["Ga", 0.6667, 0.1667, 0.4329], ["Ga", 0.8333, 0.5, 0.4329], ["Ga", 0.0, 0.8333, 0.4329], ["Ga", 1.0, 0.3333, 0.4329], ["N", 0.0, 0.5, 0.4192], ["N", 0.1667, 0.8333, 0.4192], ["N", 0.0, 0.0, 0.4192], ["N", 0.1667, 0.3333, 0.4192], ["N", 0.3333, 0.6667, 0.4192], ["N", 0.3333, 0.1667, 0.4192], ["N", 0.5, 0.5, 0.4192], ["N", 0.6667, 0.8333, 0.4192], ["N", 0.5, 0.0, 0.4192], ["N", 0.6667, 0.3333, 0.4192], ["N", 0.8333, 0.6667, 0.4192], ["N", 0.8333, 0.1667, 0.4192], ["Ga", 0.0, 0.5, 0.3774], ["Ga", 0.1667, 0.8333, 0.3774], ["Ga", 0.0, 0.0, 0.3774], ["Ga", 0.1667, 0.3333, 0.3774], ["Ga", 0.3333, 0.6667, 0.3774], ["Ga", 0.3333, 0.1667, 0.3774], ["Ga", 0.5, 0.5, 0.3774], ["Ga", 0.6667, 0.8333, 0.3774], ["Ga", 0.5, 0.0, 0.3774], ["Ga", 0.6667, 0.3333, 0.3774], ["Ga", 0.8333, 0.6667, 0.3774], ["Ga", 0.8333, 0.1667, 0.3774], ["N", 0.1667, 0.6667, 0.3637], ["N", 0.3333, 1.0, 0.3637], ["N", 0.1667, 0.1667, 0.3637], ["N", 0.3333, 0.5, 0.3637], ["N", 0.5, 0.8333, 0.3637], ["N", 0.5, 0.3333, 0.3637], ["N", 0.6667, 0.6667, 0.3637], ["N", 0.8333, 1.0, 0.3637], ["N", 0.6667, 0.1667, 0.3637], ["N", 0.8333, 0.5, 0.3637], ["N", 0.0, 0.8333, 0.3637], ["N", 1.0, 0.3333, 0.3637], ["H", 0.3333, 1.0, 0.3419], ["H", 0.1667, 0.1667, 0.3419], ["H", 0.3333, 0.5, 0.3419], ["H", 0.5, 0.8333, 0.3419], ["H", 0.6667, 0.6667, 0.3419], ["H", 0.6667, 0.1667, 0.3419], ["H", 0.8333, 0.5, 0.3419], ["H", 0.0, 0.8333, 0.3419], ["H", 1.0, 0.3333, 0.3419], ["Ga", 0.9969, 0.5006, 0.9989], ["Ga", 0.1659, 0.831, 0.9988], ["Ga", 0.9962, 0.9988, 0.0001], ["Ga", 0.1615, 0.33, 0.0005], ["Ga", 0.3307, 0.6653, 0.9995], ["Ga", 0.3222, 0.1634, 0.9954], ["Ga", 0.4949, 0.4963, 0.0015], ["Ga", 0.6622, 0.8344, 0.0017], ["Ga", 0.4929, 0.9984, 0.0001], ["Ga", 0.6619, 0.3327, 0.0002], ["Ga", 0.8279, 0.6644, 0.0009], ["Ga", 0.8276, 0.1657, 0.001], ["N", 0.1642, 0.6644, 0.0133], ["N", 0.3271, 0.0005, 0.0126], ["N", 0.1612, 0.1648, 0.014], ["N", 0.3286, 0.4983, 0.0138], ["N", 0.4942, 0.8308, 0.0142], ["N", 0.4916, 0.3278, 0.0128], ["N", 0.6612, 0.6658, 0.0142], ["N", 0.8295, 1.0, 0.0141], ["N", 0.6607, 0.1648, 0.0143], ["N", 0.8315, 0.5002, 0.0141], ["N", 0.9982, 0.8313, 0.0132], ["N", 0.9953, 0.333, 0.0133], ["Ga", 0.1664, 0.6665, 0.0549], ["Ga", 0.3322, 0.0008, 0.0544], ["Ga", 0.167, 0.1664, 0.055], ["Ga", 0.3326, 0.5, 0.0553], ["Ga", 0.4988, 0.8329, 0.0555], ["Ga", 0.498, 0.3313, 0.0546], ["Ga", 0.6662, 0.6665, 0.0557], ["Ga", 0.8336, 0.0004, 0.0556], ["Ga", 0.6656, 0.1663, 0.0554], ["Ga", 0.8335, 0.5, 0.0553], ["Ga", 0.0005, 0.8333, 0.0549], ["Ga", 0.9997, 0.3336, 0.0551], ["N", 0.0, 0.5, 0.0691], ["N", 0.1667, 0.8333, 0.0691], ["N", 0.0, 0.0, 0.0691], ["N", 0.1667, 0.3333, 0.0691], ["N", 0.3333, 0.6667, 0.0691], ["N", 0.3333, 0.1667, 0.0691], ["N", 0.5, 0.5, 0.0691], ["N", 0.6667, 0.8333, 0.0691], ["N", 0.5, 0.0, 0.0691], ["N", 0.6667, 0.3333, 0.0691], ["N", 0.8333, 0.6667, 0.0691], ["N", 0.8333, 0.1667, 0.0691], ["Ga", 0.0, 0.5, 0.1109], ["Ga", 0.1667, 0.8333, 0.1109], ["Ga", 0.0, 0.0, 0.1109], ["Ga", 0.1667, 0.3333, 0.1109], ["Ga", 0.3333, 0.6667, 0.1109], ["Ga", 0.3333, 0.1667, 0.1109], ["Ga", 0.5, 0.5, 0.1109], ["Ga", 0.6667, 0.8333, 0.1109], ["Ga", 0.5, 0.0, 0.1109], ["Ga", 0.6667, 0.3333, 0.1109], ["Ga", 0.8333, 0.6667, 0.1109], ["Ga", 0.8333, 0.1667, 0.1109], ["N", 0.1667, 0.6667, 0.1246], ["N", 0.3333, 1.0, 0.1246], ["N", 0.1667, 0.1667, 0.1246], ["N", 0.3333, 0.5, 0.1246], ["N", 0.5, 0.8333, 0.1246], ["N", 0.5, 0.3333, 0.1246], ["N", 0.6667, 0.6667, 0.1246], ["N", 0.8333, 1.0, 0.1246], ["N", 0.6667, 0.1667, 0.1246], ["N", 0.8333, 0.5, 0.1246], ["N", 0.0, 0.8333, 0.1246], ["N", 1.0, 0.3333, 0.1246], ["Ga", 0.1667, 0.6667, 0.1664], ["Ga", 0.3333, 1.0, 0.1664], ["Ga", 0.1667, 0.1667, 0.1664], ["Ga", 0.3333, 0.5, 0.1664], ["Ga", 0.5, 0.8333, 0.1664], ["Ga", 0.5, 0.3333, 0.1664], ["Ga", 0.6667, 0.6667, 0.1664], ["Ga", 0.8333, 1.0, 0.1664], ["Ga", 0.6667, 0.1667, 0.1664], ["Ga", 0.8333, 0.5, 0.1664], ["Ga", 0.0, 0.8333, 0.1664], ["Ga", 1.0, 0.3333, 0.1664], ["N", 0.0, 0.5, 0.1801], ["N", 0.1667, 0.8333, 0.1801], ["N", 0.0, 0.0, 0.1801], ["N", 0.1667, 0.3333, 0.1801], ["N", 0.3333, 0.6667, 0.1801], ["N", 0.3333, 0.1667, 0.1801], ["N", 0.5, 0.5, 0.1801], ["N", 0.6667, 0.8333, 0.1801], ["N", 0.5, 0.0, 0.1801], ["N", 0.6667, 0.3333, 0.1801], ["N", 0.8333, 0.6667, 0.1801], ["N", 0.8333, 0.1667, 0.1801], ["Ga", 0.0, 0.5, 0.2219], ["Ga", 0.1667, 0.8333, 0.2219], ["Ga", 0.0, 0.0, 0.2219], ["Ga", 0.1667, 0.3333, 0.2219], ["Ga", 0.3333, 0.6667, 0.2219], ["Ga", 0.3333, 0.1667, 0.2219], ["Ga", 0.5, 0.5, 0.2219], ["Ga", 0.6667, 0.8333, 0.2219], ["Ga", 0.5, 0.0, 0.2219], ["Ga", 0.6667, 0.3333, 0.2219], ["Ga", 0.8333, 0.6667, 0.2219], ["Ga", 0.8333, 0.1667, 0.2219], ["N", 0.1667, 0.6667, 0.2356], ["N", 0.3333, 1.0, 0.2356], ["N", 0.1667, 0.1667, 0.2356], ["N", 0.3333, 0.5, 0.2356], ["N", 0.5, 0.8333, 0.2356], ["N", 0.5, 0.3333, 0.2356], ["N", 0.6667, 0.6667, 0.2356], ["N", 0.8333, 1.0, 0.2356], ["N", 0.6667, 0.1667, 0.2356], ["N", 0.8333, 0.5, 0.2356], ["N", 0.0, 0.8333, 0.2356], ["N", 1.0, 0.3333, 0.2356], ["H", 0.3333, 1.0, 0.2574], ["H", 0.1667, 0.1667, 0.2574], ["H", 0.3333, 0.5, 0.2574], ["H", 0.5, 0.8333, 0.2574], ["H", 0.6667, 0.6667, 0.2574], ["H", 0.6667, 0.1667, 0.2574], ["H", 0.8333, 0.5, 0.2574], ["H", 0.0, 0.8333, 0.2574], ["H", 1.0, 0.3333, 0.2574], ["O", 0.698, 0.4859, 0.6952], ["O", 0.183, 0.8001, 0.7171], ["O", 0.1677, 0.1996, 0.7282], ["O", 0.3339, 0.5938, 0.8591], ["O", 0.6481, 0.7604, 0.8601], ["Sn", 0.8354, 0.4908, 0.6638], ["O", 0.5312, 0.6981, 0.7486], ["O", 0.4998, 0.9908, 0.6395], ["O", 0.1557, 0.8042, 0.9594], ["O", 0.6654, 0.1729, 0.9158], ["O", 0.8764, 0.3518, 0.6857], ["Dy", 0.8667, 0.9687, 0.88], ["O", 0.5858, 0.7086, 0.685], ["O", 0.3222, 0.7787, 0.8953], ["Sn", 0.5752, 0.5319, 0.6706], ["O", 0.6293, 0.0225, 0.7394], ["Sn", 0.1091, 0.3562, 0.7299], ["Sn", 0.4159, 0.5124, 0.8308], ["Sn", 0.6765, 0.6047, 0.8744], ["O", 0.244, 0.3187, 0.9077], ["Sn", 0.4958, 0.8096, 0.6596], ["O", 0.0658, 0.9959, 0.905], ["O", 0.0881, 0.5284, 0.7463], ["O", 0.6467, 0.9203, 0.9042], ["O", 0.3054, 0.0334, 0.6842], ["O", 0.3614, 0.8151, 0.7703], ["O", 0.4344, 0.341, 0.6898], ["O", 0.0005, 0.012, 0.8387], ["Sn", 0.0614, 0.1894, 0.8187], ["Sn", 0.8576, 0.0186, 0.6576], ["O", 0.0603, 0.8643, 0.7592], ["O", 0.6778, 0.8676, 0.6371], ["Sn", 0.2484, 0.7299, 0.852], ["Sn", 0.8981, 0.5413, 0.8813], ["O", 0.3168, 0.6446, 0.9593], ["O", 0.6526, 0.3177, 0.6411], ["Sn", 0.8142, 0.34, 0.9404], ["O", 0.7003, 0.9012, 0.7933], ["O", 0.4722, 0.5144, 0.6367], ["Dy", 0.3242, 0.2605, 0.7719], ["O", 0.8582, 0.1809, 0.6371], ["O", 0.1798, 0.4354, 0.6919], ["O", 0.4033, 0.1551, 0.7424], ["Sn", 0.6407, 0.0059, 0.9404], ["Sn", 0.253, 0.6031, 0.7736], ["O", 0.6592, 0.844, 0.9614], ["O", 0.0569, 0.0869, 0.7811], ["O", 0.7927, 0.096, 0.8582], ["O", 0.8064, 0.8728, 0.7393], ["O", 0.8227, 0.4061, 0.7942], ["Sn", 0.6933, 0.1832, 0.8732], ["Sn", 0.0333, 0.3516, 0.6607], ["Dy", 0.9931, 0.8251, 0.9336], ["Sn", 0.6217, 0.847, 0.7198], ["O", 0.0368, 0.6815, 0.909], ["Sn", 0.9686, 0.4257, 0.825], ["O", 0.9894, 0.9941, 0.9612], ["O", 0.2661, 0.3346, 0.8136], ["O", 0.4957, 0.6209, 0.9123], ["Dy", 0.7573, 0.1879, 0.7755], ["O", 0.461, 0.8577, 0.8443], ["O", 0.8189, 0.6503, 0.7736], ["Dy", 0.0684, 0.8991, 0.8075], ["O", 0.6738, 0.354, 0.9621], ["O", 0.5013, 0.4502, 0.8593], ["Dy", 0.2055, 0.1876, 0.6761], ["O", 0.4087, 0.6481, 0.8024], ["O", 0.4787, 0.973, 0.9617], ["O", 0.7741, 0.6083, 0.641], ["Dy", 0.9866, 0.6538, 0.7373], ["Sn", 0.558, 0.3204, 0.722], ["Sn", 0.6569, 0.6814, 0.9411], ["O", 0.9954, 0.1739, 0.6827], ["O", 0.9948, 0.4978, 0.9588], ["Sn", 0.4923, 0.7619, 0.8823], ["O", 0.7198, 0.488, 0.9018], ["Sn", 0.689, 0.7326, 0.7738], ["O", 0.9103, 0.3789, 0.902], ["O", 0.603, 0.5841, 0.8063], ["O", 0.7244, 0.3096, 0.7395], ["Sn", 0.4227, 0.0984, 0.8248], ["O", 0.0647, 0.3275, 0.8501], ["O", 0.0025, 0.9947, 0.6387], ["O", 0.9623, 0.6492, 0.6895], ["O", 0.812, 0.6795, 0.9621], ["O", 0.5535, 0.4342, 0.7552], ["O", 0.2899, 0.1569, 0.9573], ["O", 0.0341, 0.9557, 0.6965], ["O", 0.7229, 0.0008, 0.6886], ["Sn", 0.6743, 0.4579, 0.7906], ["O", 0.9521, 0.2669, 0.8003], ["Sn", 0.3245, 0.4802, 0.9369], ["O", 0.3402, 0.1778, 0.6372], ["Sn", 0.51, 0.8622, 0.8026], ["O", 0.8573, 0.6604, 0.8539], ["O", 0.502, 0.1326, 0.8629], ["Sn", 0.0193, 0.0006, 0.7393], ["O", 0.267, 0.0792, 0.8015], ["O", 0.1381, 0.5965, 0.808], ["O", 0.5085, 0.2906, 0.8052], ["O", 0.8001, 0.3688, 0.8518], ["O", 0.2333, 0.8841, 0.8339], ["Dy", 0.3867, 0.9589, 0.7297], ["Sn", 0.1809, 0.6727, 0.9334], ["O", 0.9105, 0.2109, 0.7383], ["Sn", 0.1213, 0.8444, 0.68], ["O", 0.1654, 0.3179, 0.6378], ["Sn", 0.4749, 0.1421, 0.6585], ["O", 0.9621, 0.1579, 0.9115], ["O", 0.1883, 0.5154, 0.9136], ["O", 0.4946, 0.5174, 0.9616], ["O", 0.4529, 0.8432, 0.6988], ["O", 0.1347, 0.8081, 0.64], ["O", 0.9856, 0.4834, 0.6383], ["O", 0.1676, 0.3282, 0.961], ["O", 0.062, 0.5641, 0.859], ["O", 0.8071, 0.1678, 0.9612], ["Sn", 0.0737, 0.3392, 0.8922], ["O", 0.5573, 0.0627, 0.8009], ["Sn", 0.757, 0.1832, 0.7103], ["Sn", 0.13, 0.1489, 0.9349], ["O", 0.5745, 0.1683, 0.6956], ["O", 0.7887, 0.7624, 0.9079], ["O", 0.2563, 0.4315, 0.7602], ["O", 0.3344, 0.6802, 0.6382]]}, "structure_after_r2scan": {"lattice_angstrom": [[9.567, 5.524, 0.0], [-9.567, 5.524, 0.0], [0.0, 0.0, 46.817]], "sites_fractional": [["Ga", 0.0025, 0.5001, 0.5984], ["Ga", 0.1643, 0.8302, 0.6023], ["Ga", 0.0032, 0.997, 0.599], ["Ga", 0.1698, 0.3303, 0.5984], ["Ga", 0.3329, 0.6637, 0.5995], ["Ga", 0.3339, 0.167, 0.5983], ["Ga", 0.4983, 0.4998, 0.599], ["Ga", 0.6698, 0.835, 0.5971], ["Ga", 0.4998, 0.9952, 0.599], ["Ga", 0.6658, 0.3312, 0.6007], ["Ga", 0.8277, 0.6605, 0.6021], ["Ga", 0.8371, 0.169, 0.598], ["N", 0.1676, 0.6674, 0.5861], ["N", 0.3324, 0.9965, 0.5866], ["N", 0.1674, 0.163, 0.5848], ["N", 0.3326, 0.4988, 0.5849], ["N", 0.5007, 0.8314, 0.5852], ["N", 0.5029, 0.3345, 0.5857], ["N", 0.6682, 0.6667, 0.5859], ["N", 0.8375, 0.0015, 0.585], ["N", 0.6663, 0.1652, 0.5862], ["N", 0.8324, 0.4974, 0.5868], ["N", 0.996, 0.8257, 0.5869], ["N", 0.0037, 0.3349, 0.5849], ["Ga", 0.1671, 0.6675, 0.5444], ["Ga", 0.3324, 0.9988, 0.5445], ["Ga", 0.1666, 0.1662, 0.5435], ["Ga", 0.3332, 0.5001, 0.5437], ["Ga", 0.4996, 0.833, 0.5436], ["Ga", 0.5007, 0.3338, 0.5441], ["Ga", 0.6675, 0.6664, 0.5441], ["Ga", 0.8345, 0.0005, 0.5436], ["Ga", 0.6664, 0.1668, 0.5441], ["Ga", 0.8329, 0.4999, 0.5445], ["Ga", 0.9993, 0.8315, 0.5448], ["Ga", 0.001, 0.334, 0.5436], ["N", 0.0, 0.5, 0.5302], ["N", 0.1667, 0.8333, 0.5302], ["N", 0.0, 0.0, 0.5302], ["N", 0.1667, 0.3333, 0.5302], ["N", 0.3333, 0.6667, 0.5302], ["N", 0.3333, 0.1667, 0.5302], ["N", 0.5, 0.5, 0.5302], ["N", 0.6667, 0.8333, 0.5302], ["N", 0.5, 0.0, 0.5302], ["N", 0.6667, 0.3333, 0.5302], ["N", 0.8333, 0.6667, 0.5302], ["N", 0.8333, 0.1667, 0.5302], ["Ga", 0.0, 0.5, 0.4884], ["Ga", 0.1667, 0.8333, 0.4884], ["Ga", 0.0, 0.0, 0.4884], ["Ga", 0.1667, 0.3333, 0.4884], ["Ga", 0.3333, 0.6667, 0.4884], ["Ga", 0.3333, 0.1667, 0.4884], ["Ga", 0.5, 0.5, 0.4884], ["Ga", 0.6667, 0.8333, 0.4884], ["Ga", 0.5, 0.0, 0.4884], ["Ga", 0.6667, 0.3333, 0.4884], ["Ga", 0.8333, 0.6667, 0.4884], ["Ga", 0.8333, 0.1667, 0.4884], ["N", 0.1667, 0.6667, 0.4747], ["N", 0.3333, 1.0, 0.4747], ["N", 0.1667, 0.1667, 0.4747], ["N", 0.3333, 0.5, 0.4747], ["N", 0.5, 0.8333, 0.4747], ["N", 0.5, 0.3333, 0.4747], ["N", 0.6667, 0.6667, 0.4747], ["N", 0.8333, 1.0, 0.4747], ["N", 0.6667, 0.1667, 0.4747], ["N", 0.8333, 0.5, 0.4747], ["N", 0.0, 0.8333, 0.4747], ["N", 1.0, 0.3333, 0.4747], ["Ga", 0.1667, 0.6667, 0.4329], ["Ga", 0.3333, 1.0, 0.4329], ["Ga", 0.1667, 0.1667, 0.4329], ["Ga", 0.3333, 0.5, 0.4329], ["Ga", 0.5, 0.8333, 0.4329], ["Ga", 0.5, 0.3333, 0.4329], ["Ga", 0.6667, 0.6667, 0.4329], ["Ga", 0.8333, 1.0, 0.4329], ["Ga", 0.6667, 0.1667, 0.4329], ["Ga", 0.8333, 0.5, 0.4329], ["Ga", 0.0, 0.8333, 0.4329], ["Ga", 1.0, 0.3333, 0.4329], ["N", 0.0, 0.5, 0.4192], ["N", 0.1667, 0.8333, 0.4192], ["N", 0.0, 0.0, 0.4192], ["N", 0.1667, 0.3333, 0.4192], ["N", 0.3333, 0.6667, 0.4192], ["N", 0.3333, 0.1667, 0.4192], ["N", 0.5, 0.5, 0.4192], ["N", 0.6667, 0.8333, 0.4192], ["N", 0.5, 0.0, 0.4192], ["N", 0.6667, 0.3333, 0.4192], ["N", 0.8333, 0.6667, 0.4192], ["N", 0.8333, 0.1667, 0.4192], ["Ga", 0.0, 0.5, 0.3774], ["Ga", 0.1667, 0.8333, 0.3774], ["Ga", 0.0, 0.0, 0.3774], ["Ga", 0.1667, 0.3333, 0.3774], ["Ga", 0.3333, 0.6667, 0.3774], ["Ga", 0.3333, 0.1667, 0.3774], ["Ga", 0.5, 0.5, 0.3774], ["Ga", 0.6667, 0.8333, 0.3774], ["Ga", 0.5, 0.0, 0.3774], ["Ga", 0.6667, 0.3333, 0.3774], ["Ga", 0.8333, 0.6667, 0.3774], ["Ga", 0.8333, 0.1667, 0.3774], ["N", 0.1667, 0.6667, 0.3637], ["N", 0.3333, 1.0, 0.3637], ["N", 0.1667, 0.1667, 0.3637], ["N", 0.3333, 0.5, 0.3637], ["N", 0.5, 0.8333, 0.3637], ["N", 0.5, 0.3333, 0.3637], ["N", 0.6667, 0.6667, 0.3637], ["N", 0.8333, 1.0, 0.3637], ["N", 0.6667, 0.1667, 0.3637], ["N", 0.8333, 0.5, 0.3637], ["N", 0.0, 0.8333, 0.3637], ["N", 1.0, 0.3333, 0.3637], ["H", 0.3333, 1.0, 0.3419], ["H", 0.1667, 0.1667, 0.3419], ["H", 0.3333, 0.5, 0.3419], ["H", 0.5, 0.8333, 0.3419], ["H", 0.6667, 0.6667, 0.3419], ["H", 0.6667, 0.1667, 0.3419], ["H", 0.8333, 0.5, 0.3419], ["H", 0.0, 0.8333, 0.3419], ["H", 1.0, 0.3333, 0.3419], ["Ga", 0.9999, 0.5035, 0.9985], ["Ga", 0.1702, 0.8337, 0.9996], ["Ga", 0.0005, 0.0021, 0.9999], ["Ga", 0.1665, 0.333, 0.0003], ["Ga", 0.3347, 0.6668, 0.0005], ["Ga", 0.3274, 0.1664, 0.9959], ["Ga", 0.4999, 0.4998, 0.002], ["Ga", 0.6665, 0.8395, 0.0022], ["Ga", 0.4979, 0.0015, 0.9994], ["Ga", 0.6657, 0.3352, 0.9998], ["Ga", 0.8329, 0.6679, 0.0016], ["Ga", 0.8328, 0.1719, 1.0], ["N", 0.1672, 0.6659, 0.0133], ["N", 0.3325, 0.0032, 0.0125], ["N", 0.1654, 0.1676, 0.0139], ["N", 0.3328, 0.5001, 0.0141], ["N", 0.4976, 0.834, 0.0142], ["N", 0.4963, 0.3309, 0.0129], ["N", 0.6661, 0.6702, 0.0143], ["N", 0.8348, 0.0057, 0.0137], ["N", 0.665, 0.1679, 0.0138], ["N", 0.8351, 0.5023, 0.0138], ["N", 0.0029, 0.835, 0.0134], ["N", 0.0005, 0.3374, 0.0127], ["Ga", 0.1663, 0.6664, 0.0552], ["Ga", 0.3333, 0.0012, 0.0545], ["Ga", 0.1673, 0.1668, 0.0551], ["Ga", 0.3329, 0.4999, 0.0556], ["Ga", 0.4992, 0.8336, 0.0557], ["Ga", 0.4988, 0.3316, 0.0548], ["Ga", 0.6667, 0.6671, 0.056], ["Ga", 0.8344, 0.0016, 0.0555], ["Ga", 0.6662, 0.1666, 0.0552], ["Ga", 0.8339, 0.5, 0.0554], ["Ga", 0.0011, 0.834, 0.0552], ["Ga", 0.0002, 0.3341, 0.0549], ["N", 0.0, 0.5, 0.0691], ["N", 0.1667, 0.8333, 0.0691], ["N", 0.0, 0.0, 0.0691], ["N", 0.1667, 0.3333, 0.0691], ["N", 0.3333, 0.6667, 0.0691], ["N", 0.3333, 0.1667, 0.0691], ["N", 0.5, 0.5, 0.0691], ["N", 0.6667, 0.8333, 0.0691], ["N", 0.5, 0.0, 0.0691], ["N", 0.6667, 0.3333, 0.0691], ["N", 0.8333, 0.6667, 0.0691], ["N", 0.8333, 0.1667, 0.0691], ["Ga", 0.0, 0.5, 0.1109], ["Ga", 0.1667, 0.8333, 0.1109], ["Ga", 0.0, 0.0, 0.1109], ["Ga", 0.1667, 0.3333, 0.1109], ["Ga", 0.3333, 0.6667, 0.1109], ["Ga", 0.3333, 0.1667, 0.1109], ["Ga", 0.5, 0.5, 0.1109], ["Ga", 0.6667, 0.8333, 0.1109], ["Ga", 0.5, 0.0, 0.1109], ["Ga", 0.6667, 0.3333, 0.1109], ["Ga", 0.8333, 0.6667, 0.1109], ["Ga", 0.8333, 0.1667, 0.1109], ["N", 0.1667, 0.6667, 0.1246], ["N", 0.3333, 1.0, 0.1246], ["N", 0.1667, 0.1667, 0.1246], ["N", 0.3333, 0.5, 0.1246], ["N", 0.5, 0.8333, 0.1246], ["N", 0.5, 0.3333, 0.1246], ["N", 0.6667, 0.6667, 0.1246], ["N", 0.8333, 1.0, 0.1246], ["N", 0.6667, 0.1667, 0.1246], ["N", 0.8333, 0.5, 0.1246], ["N", 0.0, 0.8333, 0.1246], ["N", 1.0, 0.3333, 0.1246], ["Ga", 0.1667, 0.6667, 0.1664], ["Ga", 0.3333, 1.0, 0.1664], ["Ga", 0.1667, 0.1667, 0.1664], ["Ga", 0.3333, 0.5, 0.1664], ["Ga", 0.5, 0.8333, 0.1664], ["Ga", 0.5, 0.3333, 0.1664], ["Ga", 0.6667, 0.6667, 0.1664], ["Ga", 0.8333, 1.0, 0.1664], ["Ga", 0.6667, 0.1667, 0.1664], ["Ga", 0.8333, 0.5, 0.1664], ["Ga", 0.0, 0.8333, 0.1664], ["Ga", 1.0, 0.3333, 0.1664], ["N", 0.0, 0.5, 0.1801], ["N", 0.1667, 0.8333, 0.1801], ["N", 0.0, 0.0, 0.1801], ["N", 0.1667, 0.3333, 0.1801], ["N", 0.3333, 0.6667, 0.1801], ["N", 0.3333, 0.1667, 0.1801], ["N", 0.5, 0.5, 0.1801], ["N", 0.6667, 0.8333, 0.1801], ["N", 0.5, 0.0, 0.1801], ["N", 0.6667, 0.3333, 0.1801], ["N", 0.8333, 0.6667, 0.1801], ["N", 0.8333, 0.1667, 0.1801], ["Ga", 0.0, 0.5, 0.2219], ["Ga", 0.1667, 0.8333, 0.2219], ["Ga", 0.0, 0.0, 0.2219], ["Ga", 0.1667, 0.3333, 0.2219], ["Ga", 0.3333, 0.6667, 0.2219], ["Ga", 0.3333, 0.1667, 0.2219], ["Ga", 0.5, 0.5, 0.2219], ["Ga", 0.6667, 0.8333, 0.2219], ["Ga", 0.5, 0.0, 0.2219], ["Ga", 0.6667, 0.3333, 0.2219], ["Ga", 0.8333, 0.6667, 0.2219], ["Ga", 0.8333, 0.1667, 0.2219], ["N", 0.1667, 0.6667, 0.2356], ["N", 0.3333, 1.0, 0.2356], ["N", 0.1667, 0.1667, 0.2356], ["N", 0.3333, 0.5, 0.2356], ["N", 0.5, 0.8333, 0.2356], ["N", 0.5, 0.3333, 0.2356], ["N", 0.6667, 0.6667, 0.2356], ["N", 0.8333, 1.0, 0.2356], ["N", 0.6667, 0.1667, 0.2356], ["N", 0.8333, 0.5, 0.2356], ["N", 0.0, 0.8333, 0.2356], ["N", 1.0, 0.3333, 0.2356], ["H", 0.3333, 1.0, 0.2574], ["H", 0.1667, 0.1667, 0.2574], ["H", 0.3333, 0.5, 0.2574], ["H", 0.5, 0.8333, 0.2574], ["H", 0.6667, 0.6667, 0.2574], ["H", 0.6667, 0.1667, 0.2574], ["H", 0.8333, 0.5, 0.2574], ["H", 0.0, 0.8333, 0.2574], ["H", 1.0, 0.3333, 0.2574], ["O", 0.7071, 0.4876, 0.6953], ["O", 0.19, 0.8079, 0.7186], ["O", 0.1746, 0.1959, 0.7287], ["O", 0.3566, 0.6054, 0.8613], ["O", 0.6744, 0.7667, 0.8613], ["Sn", 0.8455, 0.4926, 0.6644], ["O", 0.5334, 0.6964, 0.7488], ["O", 0.5016, 0.989, 0.6398], ["O", 0.1683, 0.8095, 0.96], ["O", 0.6823, 0.1847, 0.9131], ["O", 0.8854, 0.3511, 0.6859], ["Dy", 0.8875, 0.9726, 0.8799], ["O", 0.5922, 0.7066, 0.685], ["O", 0.3557, 0.7955, 0.8986], ["Sn", 0.5846, 0.5317, 0.67], ["O", 0.6379, 0.0215, 0.7393], ["Sn", 0.1198, 0.3535, 0.7292], ["Sn", 0.4276, 0.5156, 0.8321], ["Sn", 0.6956, 0.6067, 0.8769], ["O", 0.2625, 0.3261, 0.9078], ["Sn", 0.4987, 0.807, 0.6593], ["O", 0.0811, 0.9982, 0.9052], ["O", 0.1139, 0.5336, 0.7402], ["O", 0.6726, 0.9302, 0.905], ["O", 0.3125, 0.0331, 0.6847], ["O", 0.3768, 0.8191, 0.7691], ["O", 0.4446, 0.3392, 0.6888], ["O", 0.0222, 0.0227, 0.8395], ["Sn", 0.0737, 0.1977, 0.8192], ["Sn", 0.8599, 0.0158, 0.6573], ["O", 0.0614, 0.8632, 0.7607], ["O", 0.6795, 0.8665, 0.6369], ["Sn", 0.2783, 0.7583, 0.8583], ["Sn", 0.9305, 0.5539, 0.8794], ["O", 0.3256, 0.6457, 0.9604], ["O", 0.6577, 0.3182, 0.6415], ["Sn", 0.8149, 0.3611, 0.9368], ["O", 0.7048, 0.8946, 0.794], ["O", 0.4782, 0.5158, 0.6368], ["Dy", 0.3312, 0.2597, 0.7717], ["O", 0.8622, 0.1787, 0.6371], ["O", 0.1935, 0.4185, 0.6905], ["O", 0.4135, 0.1586, 0.7423], ["Sn", 0.6586, 0.0229, 0.9396], ["Sn", 0.2676, 0.6068, 0.7706], ["O", 0.6715, 0.8567, 0.9619], ["O", 0.0684, 0.0896, 0.7821], ["O", 0.8177, 0.1043, 0.8573], ["O", 0.8101, 0.8725, 0.7393], ["O", 0.8217, 0.3997, 0.7935], ["Sn", 0.7186, 0.1943, 0.8708], ["Sn", 0.0387, 0.348, 0.6604], ["Dy", 0.0073, 0.8273, 0.934], ["Sn", 0.625, 0.8443, 0.7195], ["O", 0.0716, 0.7006, 0.9063], ["Sn", 0.987, 0.4415, 0.8211], ["O", 0.0013, 0.9978, 0.9608], ["O", 0.2817, 0.3343, 0.8151], ["O", 0.5143, 0.6271, 0.913], ["Dy", 0.7673, 0.1877, 0.7751], ["O", 0.4857, 0.868, 0.8458], ["O", 0.8222, 0.6474, 0.7727], ["Dy", 0.084, 0.9055, 0.8082], ["O", 0.6747, 0.3581, 0.9616], ["O", 0.5208, 0.4591, 0.8607], ["Dy", 0.2122, 0.1903, 0.6761], ["O", 0.4001, 0.646, 0.8046], ["O", 0.4935, 0.9829, 0.9607], ["O", 0.7798, 0.6075, 0.6416], ["Dy", 0.0016, 0.6528, 0.7391], ["Sn", 0.5675, 0.3217, 0.7214], ["Sn", 0.6706, 0.695, 0.9428], ["O", 0.9975, 0.1691, 0.6825], ["O", 0.9994, 0.5101, 0.9576], ["Sn", 0.5203, 0.7705, 0.8829], ["O", 0.7572, 0.4904, 0.9036], ["Sn", 0.6951, 0.7311, 0.7732], ["O", 0.936, 0.3919, 0.9011], ["O", 0.6052, 0.5836, 0.8057], ["O", 0.7322, 0.3082, 0.7392], ["Sn", 0.4385, 0.1045, 0.8241], ["O", 0.0871, 0.3459, 0.8493], ["O", 0.0033, 0.9907, 0.6385], ["O", 0.9739, 0.6476, 0.6906], ["O", 0.8234, 0.6852, 0.9626], ["O", 0.5588, 0.4343, 0.7544], ["O", 0.3019, 0.1615, 0.9576], ["O", 0.0399, 0.9558, 0.697], ["O", 0.7274, 0.9986, 0.6886], ["Sn", 0.6789, 0.458, 0.7895], ["O", 0.9641, 0.2716, 0.7999], ["Sn", 0.3393, 0.4858, 0.9371], ["O", 0.3428, 0.1753, 0.6374], ["Sn", 0.5157, 0.8601, 0.8029], ["O", 0.8738, 0.6688, 0.8553], ["O", 0.529, 0.1494, 0.8612], ["Sn", 0.0243, 0.9987, 0.7397], ["O", 0.2824, 0.0764, 0.7998], ["O", 0.1187, 0.5997, 0.7966], ["O", 0.5157, 0.2939, 0.8052], ["O", 0.83, 0.3833, 0.8507], ["O", 0.2578, 0.8991, 0.836], ["Dy", 0.3982, 0.9641, 0.7291], ["Sn", 0.1896, 0.6721, 0.9353], ["O", 0.92, 0.2117, 0.7381], ["Sn", 0.127, 0.8452, 0.6808], ["O", 0.168, 0.3131, 0.6372], ["Sn", 0.4801, 0.1428, 0.6586], ["O", 0.9818, 0.1642, 0.9105], ["O", 0.2066, 0.5246, 0.9133], ["O", 0.5071, 0.5261, 0.9623], ["O", 0.4561, 0.8387, 0.6987], ["O", 0.1397, 0.8097, 0.6406], ["O", 0.992, 0.4826, 0.6385], ["O", 0.1802, 0.3335, 0.9607], ["O", 0.0903, 0.5928, 0.8532], ["O", 0.8179, 0.1872, 0.9601], ["Sn", 0.0933, 0.3464, 0.8916], ["O", 0.5692, 0.0626, 0.8009], ["Sn", 0.7647, 0.1816, 0.7101], ["Sn", 0.1451, 0.1538, 0.9347], ["O", 0.5817, 0.1664, 0.6956], ["O", 0.8024, 0.761, 0.9092], ["O", 0.2618, 0.4267, 0.7609], ["O", 0.3363, 0.6769, 0.6384]]}, "definitions": "The barrier for holes is the channel's valence edge less the insulator's, and that for electrons is the insulator's conduction edge less the channel's. By our own rule, the glass's valence edge passes over one filled level for every 20 anions, which in oxides usually puts it 0.2 to 0.7 eV under the highest, and with nitrogen can put it further. Its conduction edge passes over up to as many empty levels that are spread over fewer than ten atoms.", "run_times": ["r²SCAN and HSE06 on the channel's crystal in our DFT code (4 atoms): 11 s on 16 vCPUs (Intel Xeon).", "melt, quench and vibrations of the glass with PET-MAD, 6 runs (116 atoms): 2,142 to 3,039 s each on 4 vCPUs (AMD EPYC).", "r²SCAN relaxation of the glass in our DFT code, 6 runs (116 atoms): 229 to 1,131 s each on 16 vCPUs (AMD EPYC, Intel Xeon).", "levels of the glass in our DFT code, once with HSE06 and twice with dielectric-dependent PBE0, 6 runs (116 atoms): 370 to 496 s each on 16 vCPUs (AMD EPYC).", "melt and quench of the insulator on the channel with PET-MAD, 10 runs (293 atoms): 762 to 4,343 s each on 16 vCPUs (AMD EPYC, Intel Xeon).", "r²SCAN relaxation of the stack in our DFT code, 10 runs (383 atoms): 339 to 1,789 s each on 16 vCPUs (AMD EPYC, Intel Xeon)."]}